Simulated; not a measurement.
{"formula": "La6CN2F3", "space_group": "C2/m", "property": "Bader charges", "method": {"name": "r²SCAN, with Bader's analysis of the density", "program": "our DFT code", "known_error": "In our tests on over 100 crystals, our DFT code's and VASP's mean charges of an element differed by 0.01 e in the median, and by about 0.3 e at most, in perchlorates, where our DFT code's match a calculation with all the electrons."}, "notes": ["Sites are numbered by element in the order of the structure's list, and are given only where an element's atoms differ by 0.05 e or more.", "A Bader charge is not an oxidation state: in a salt it's usually smaller, and in an alloy it also counts how the atoms share the space.", "Our own script averages the atoms' charges, and gives any maximum of the density on a bond between two like atoms of a non-metal or metalloid to those atoms.", "Electrons between the atoms, as in an electride, count as an atom's unless the density has a maximum there."], "values": {"mean_charges_e": {"La": 1.42, "C": -2.06, "N": -1.87, "F": -0.91}, "charges_of_unlike_sites_e": {"La1": 1.39, "La2": 1.42, "La3": 1.46}, "mean_basin_volumes_Å3": {"La": 22.7, "C": 17.9, "N": 15.0, "F": 13.5}}, "structure": {"cell": {"a": 16.539, "b": 3.719, "c": 7.591, "beta": 105.59}, "sites": [["La", "4i", 0.163, 0, 0.1003], ["La", "4i", 0.174, 0, 0.5683], ["La", "4i", 0.4919, 0, 0.7602], ["C", "2a", 0, 0, 0], ["N", "4i", 0.3315, 0, 0.6645], ["F", "2c", 0, 0, 0.5], ["F", "4i", 0.3399, 0, 0.173]], "relaxed_in": "r²SCAN", "starting_structure": "a calculated one from the Alexandria database"}, "ground_state": {"method": "r²SCAN", "program": "our DFT code", "energy_above_hull_meV_per_atom": 44, "magnetic_order": "none"}, "run_times": {"this_property": ["Our DFT code, r²SCAN single point with Bader charges (12 atoms, 450 k-points): 17 s on 16 vCPUs (AMD EPYC)."]}}